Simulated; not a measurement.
{"formula": "Nb2O5", "space_group": "I4/mmm", "property": "core-level binding energy in X-ray photoemission", "of": {"line": "Nb 3d5/2"}, "method": {"name": "HSE06 without the valence electrons' spin–orbit coupling, with a core electron taken out of one atom in a supercell of 168 atoms, and the valence electrons relaxed (ΔSCF)", "program": "dft", "known_error": "In our tests without moments, this calculation in HSE06 put 15 measured lines of elements past Ti too low by 0.4 to 2.8 eV, so only differences between one element's crystals should be set against measurements."}, "notes": ["The hole leaves the supercell charged. The DFT code adds 0.31 eV for its periodic images, with the electrons' permittivity of 4.6 to 5.2 that it gives in r²SCAN.", "Counted from the valence band's top, an energy tells as much of that top as of the atom's charge, and a spectrum that is counted from the Fermi level would lie higher.", "The sites of Nb are numbered as the structure lists them, and a value without a site is the mean over its atoms.", "The energies are the calculation's own, with no measured line to set their scale. In the supercell, the DFT code's search for a lower state of the electrons was off. Satellites, vibrations and surfaces are left out.", "The remaining notes are on the crystal's structure and ground state.", "A real form can lie above another if it is made at high pressure or temperature. DFT can also misrank two forms, as r²SCAN puts rutile above anatase, and hcp Co above bcc.", "The gap in r²SCAN is typically 20 to 30% too narrow, by our tests."], "caution": "The crystal's structure or ground state is in some doubt; see the notes after the results.", "values": {"binding_energy_from_the_valence_band_top_eV": 203.44, "binding_energy_from_the_valence_band_top_by_site_eV": {"Nb1": 203.12, "Nb2": 203.84, "Nb3": 203.4}, "counted_from": "the valence band's top"}, "structure": {"cell": {"a": 20.457, "c": 3.802}, "sites": [["Nb", "8i", 0.1313, 0, 0], ["Nb", "8i", 0.4003, 0, 0], ["Nb", "16l", 0.1351, 0.2662, 0], ["O", "8h", 0.0698, 0.0698, 0], ["O", "8h", 0.2061, 0.2061, 0], ["O", "8j", 0.0665, 0.5, 0], ["O", "8j", 0.3554, 0.5, 0], ["O", "16l", 0.0693, 0.2099, 0], ["O", "16l", 0.0687, 0.3475, 0], ["O", "16l", 0.2104, 0.3513, 0]], "relaxed_in": "r²SCAN", "starting_structure": "a calculated one from the Materials Project"}, "ground_state": {"method": "r²SCAN", "program": "dft", "energy_above_hull_meV_per_atom": 16, "magnetic_order": "none"}, "notes_on_the_results": {"notes": ["The same calculation in plain r²SCAN gives a mean of 205.14 eV. Part of that difference is the core's own, and alike in all of the element's crystals.", "The remaining notes are on the crystal's structure and ground state.", "The crystal lies 16 meV per atom above another structure of this formula, a measured one (COD 1528678) in space group C2/c."]}, "run_times": {"this_property": ["HSE06 single point (56 atoms, 12 k-points): 69 s on 16 vCPUs (AMD EPYC).", "r²SCAN DFPT permittivity and Born charges with their ground state (56 atoms, 40 k-points, further k-points of its own for the field's response): 91 s on 16 vCPUs (AMD EPYC).", "pydefect, image-charge correction: 1 s on 4 vCPUs (AMD EPYC).", "HSE06 ΔSCF core-level binding energy from a ground state and a spin-polarised core-hole run, 3 runs (168 atoms, 3 k-points): 68 min to 1.7 h each on 32 vCPUs (Intel Xeon), summing to 4.1 h.", "r²SCAN single point (56 atoms, 9 k-points): 12 s on 16 vCPUs (AMD EPYC).", "r²SCAN ΔSCF core-level binding energy from a ground state and a spin-polarised core-hole run, 3 runs (168 atoms, 3 k-points): 6.1 to 9.4 min each on 16 vCPUs (AMD EPYC), summing to 22 min.", "Together these used 137 vCPU-hours."]}}